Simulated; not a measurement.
{"step": "OCH(O)NCHO* → NCHO* + HCOO*", "face": "Cu(111)", "about": "Part of a network of reactions for the thermal atomic layer deposition of Cu on itself. The slab was cut from the crystal at rev-vdW-DF2's lattice (a = 3.608 Å), and is 6.2 Å thick, with its lowest 50% of atoms held. In rev-vdW-DF2's tests of this slab with Cl, CO and an adatom, a finer k-mesh than the energies' moved an energy of adsorption by up to 0.02 eV (1.4%), a wider cell (where the site was the same) by 0.03 eV (2.2%), and more held layers by 0.04 eV (3.0%), where the percentages are of those energies' mean size.", "method": "Plane-wave PAW DFT in our DFT code. rev-vdW-DF2 made the structures and vibrations, from starts that learned potentials proposed, and r²SCAN+rVV10, optB88-vdW and RPBE are single points on those structures. optB88-vdW is close kin to rev-vdW-DF2, so their agreement shows little, and RPBE has no dispersion, so it binds large fragments too weakly. A star marks what is adsorbed. Each fragment is alone in its cell on a clean face, where a film that grows is crowded and rough. Energies are electronic, with no zero-point energy unless they say so. The slab is Cu64, with its lowest 32 atoms held, in a cell of 0.90 nm² by 22.5 Å, with a dipole correction. Its k-mesh is 2×2 shifted for structures and 4×4 shifted for energies, which are extrapolated from a Gaussian smearing of 0.2 eV. Each energy had a search for lower electronic states. rev-vdW-DF2's also tested for a magnet, and the other methods have spin only where it found one. Wavenumbers are with the slab held still, so by the reduced mass the stretch of a bond to one of its atoms is too low, by up to about half where that atom is much the lighter. Reactants and products are each at their lowest found, and apart, from runs that aren't among those timed here. Atoms count as bonded within 1.22 times the sum of their covalent radii plus 0.1 Å, and hollows of different stacking aren't told apart.", "search": "The learned potential PET-MAD began 18 scans and 40 guesses with the bonds half made, and refined the lowest, which it also tried at 24 other places. Another learned potential climbed from 32 copies of the lowest tops. DFT tried 4 of the lowest paths, and a lower one may exist. Moves between sites and conformers are taken to be faster than the step. One calculator jumped between all these structures, which is the likely cause of any warning on its trajectory's energy.", "known_errors": ["Against 15 barriers of small molecules on Ru, Rh, Ir and NiAl, derived from measurements (three are those of functionals that match molecular beams, one of them RPBE), the mean absolute error was 0.41 eV (46% of the mean size) in rev-vdW-DF2, 0.50 (55%) in r²SCAN+rVV10, 0.35 (39%) in optB88-vdW and 0.16 (18%) in RPBE. On average rev-vdW-DF2 put the 7 from the gas 0.56 eV (77%) too low, the 5 splittings on the surface 0.29 eV (31%) too low and the 3 recombinations 0.28 eV (22%) too high. In rev-vdW-DF2, 29 differences between them of over 0.2 eV (0.87 on average) were 58% off, and 86% had the right sign. So rev-vdW-DF2 missed our pass mark (0.2 eV and 25%, with differences under 50% off and 85% right in sign). RPBE met it. Trends between faces are barely tested. No measured case had a halogen, a precursor or a large ligand, or was on Mo or a silicide.", "A random 162 steps were searched again on PET-MAD alone, about three times as hard and from another seed. In rev-vdW-DF2 its top was over 0.1 eV lower (about 14% of a typical barrier) in 24, and that much higher in 11. Only 10 of the lower ones were converged saddles that lead to the products, and those were at most 0.5 eV lower.", "As a test of the program alone, VASP made r²SCAN+rVV10 single points on the same structures for 1099 steps of smaller fragments without spin. Its barriers differed from our DFT code's by a mean 0.004 eV (0.6% of their mean size), and by at most 0.03."], "outcome": "The top is a saddle that was converged on DFT's forces, with a negative curvature along its mode. DFT relaxations from its two sides gave the structures before and after it. Those could stop at 0.05 eV/Å, so either may be a shelf and no true minimum.", "top_above_the_reactants_eV": {"rev-vdW-DF2": 0.49, "r²SCAN+rVV10": 0.53, "optB88-vdW": 0.46, "RPBE": 0.4, "range": "0.13 eV, 28% of their mean size (0.07 eV without RPBE)"}, "reaction_energy_eV": {"rev-vdW-DF2": -0.48, "r²SCAN+rVV10": -0.47, "optB88-vdW": -0.51, "RPBE": -0.72, "range": "0.25 eV, 46% of their mean size (0.04 eV without RPBE)", "signs": "agree"}, "rates": {"about": "By transition-state theory, at kT/h over the highest in free energy of the top and the two sides, with no tunnelling, diffusion or count of equivalent paths. Where two fragments meet, a constant is per site, and is to be multiplied by both coverages. The adsorbate's atoms vibrate harmonically on a rigid slab, with imaginary modes and those under 50 cm⁻¹ raised to that, which understates the entropy of what is loosely bound.", "°C": [200, 300, 400], "forward": {"rev-vdW-DF2_zero_point_change_to_the_top_eV": -0.07, "rev-vdW-DF2_prefactor_over_the_top_at_300_°C_per_s": "1.8e+13", "log10_rate_constant_per_s": {"rev-vdW-DF2": [8.7, 9.6, 10.2], "r²SCAN+rVV10": [8.2, 9.1, 9.8], "optB88-vdW": [9.0, 9.8, 10.3], "RPBE": [9.6, 10.3, 10.8], "range": [1.4, 1.2, 1.0], "range_without_RPBE": [0.8, 0.7, 0.5]}}, "backward": {"rev-vdW-DF2_zero_point_change_to_the_top_eV": 0.0, "rev-vdW-DF2_prefactor_over_the_top_at_300_°C_per_s": "8.4e+11", "log10_rate_constant_per_s": {"rev-vdW-DF2": [1.7, 3.5, 4.7], "r²SCAN+rVV10": [1.3, 3.1, 4.4], "optB88-vdW": [1.7, 3.4, 4.7], "RPBE": [0.0, 2.1, 3.5], "range": [1.7, 1.4, 1.2], "range_without_RPBE": [0.4, 0.4, 0.3]}}}, "in_rev-vdW-DF2": {"apart": {"OCH(O)NCHO*": "O to 1 Cu; N to 1 Cu; O to 2 Cu (×2)", "NCHO*": "N to 3 Cu; O to 1 Cu", "HCOO*": "O to 1 Cu (×2)"}, "along_the_path": {"before": {"eV_against_the_top_on_the_structures_mesh": -0.3, "parting_N4–C5_Å": 1.5, "bonded": "O to 1 Cu (×2); N to 2 Cu; O to 2 Cu"}, "top": {"eV_against_the_top_on_the_structures_mesh": 0.0, "parting_N4–C5_Å": 1.92, "bonded": "O to 1 Cu (×3); N to 2 Cu"}, "after": {"eV_against_the_top_on_the_structures_mesh": -0.95, "parting_N4–C5_Å": 3.76, "bonded": "O to 1 Cu (×3); N to 3 Cu"}}, "at_the_top": {"bonds_to_the_slab_Å": {"O1–Cu(s)": [1.99], "N4–Cu(s)": [2.01, 2.06], "O7–Cu(s)": [1.93], "O8–Cu(s)": [1.95]}, "own_bonds_Å": {"O1–C2": 1.28, "C2–H3": 1.11, "C2–N4": 1.32, "C5–H6": 1.11, "C5–O7": 1.32, "C5–O8": 1.32}, "bader_charge_e": -1.6, "bader_charges_e": {"O1": -1.12, "C2": 1.29, "H3": 0.06, "N4": -1.1, "C5": 1.45, "H6": 0.05, "O7": -1.12, "O8": -1.12}, "work_function_eV": {"clean": 5.02, "with_it": 5.2}, "d_band_centre_of_the_bonded_atoms_when_clean_eV": -2.44, "largest_move_of_a_slab_atom_Å": 0.17, "wavenumbers_cm-1": "309i 80 87 90 144 251 300 324 328 347 408 486 711 743 945 1017 1152 1179 1247 1269 1297 1429 2904 2911", "structure_Å": "O1 0.00 0.00 2.07; C2 -0.99 -0.73 2.43; H3 -1.06 -0.93 3.52; N4 -1.91 -1.26 1.65; C5 -2.95 -2.72 2.33; H6 -2.84 -2.50 3.41; O7 -4.15 -2.47 1.85; O8 -2.26 -3.77 1.92; Cu(s) 0.11 0.11 0.08; Cu(s) -1.22 -2.17 -0.01; Cu(s) -2.54 -0.01 0.14; Cu(s) -3.97 -2.18 -0.05; Cu(s) -2.51 -4.41 0.10"}}, "run_times": ["a search for a fragment's poses with the learned potential PET-MAD (72 atoms): 742 s on 16 vCPUs (Intel Xeon).", "a search for a step's saddles with the learned potential PET-MAD (72 atoms): 492 s on 16 vCPUs (AMD EPYC).", "rev-vdW-DF2 search for a saddle and its ends in our DFT code, with the learned potential PET-MAD choosing the steps, 2 runs (72 atoms): 302 to 843 s each on 16 vCPUs (AMD EPYC, Intel Xeon).", "rev-vdW-DF2 relaxation of a slab in our DFT code (64 atoms): 33 s on 16 vCPUs (AMD EPYC).", "rev-vdW-DF2 single point on a slab in our DFT code, with a search for lower electronic states, 3 runs (64 to 72 atoms): 61 to 448 s each on 16 vCPUs (AMD EPYC, Intel Xeon).", "r²SCAN+rVV10 single point on a slab in our DFT code, with a search for lower electronic states, 2 runs (64 to 72 atoms): 156 to 563 s each on 16 vCPUs (AMD EPYC, Intel Xeon).", "optB88-vdW single point on a slab in our DFT code, with a search for lower electronic states, 2 runs (64 to 72 atoms): 51 to 73 s each on 16 vCPUs (AMD EPYC, Intel Xeon).", "RPBE single point on a slab in our DFT code, with a search for lower electronic states, 2 runs (64 to 72 atoms): 42 to 74 s each on 16 vCPUs (AMD EPYC).", "searches for saddles and their ends with a learned potential, and not DFT (72 atoms): 12 s on one shared H100.", "rev-vdW-DF2 force constants of an adsorbate by finite differences in our DFT code, 2 runs (72 atoms): 343 to 639 s each on 16 vCPUs (AMD EPYC, Intel Xeon)."]}